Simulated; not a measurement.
{"formula": "KMnSb", "space_group": "P4/nmm", "property": "band gap", "method": {"name": "HSE06, without phonons or spin–orbit coupling, but for the values that name the coupling", "program": "dft", "known_error": "We have no test on such magnets, and in our tests on 44 magnetic insulators of 3d metals HSE06 missed the measured gap by 0.7 eV on average."}, "notes": ["That is with the moments along c, and is only an estimate, since a magnet's band edges may be other states in the two methods.", "The remaining notes are on the crystal's structure and ground state.", "r²SCAN+rVV10 can choose the wrong magnetic order, or give one to a crystal that really has none."], "structure": {"origin_choice": 2, "cell": {"a": 4.626, "c": 8.114}, "sites": [["K", "2c", 0.25, 0.25, 0.3492], ["Mn", "2a", 0.75, 0.25, 0], ["Sb", "2c", 0.25, 0.25, 0.8073]], "relaxed_in": "r²SCAN+rVV10", "starting_structure": "a measured one from the Crystallography Open Database"}, "values": {"band_gap_eV": 1.76, "gap_type": "indirect, but nearly direct", "valence_top_at": "Z", "conduction_bottom_at": "Γ", "least_direct_gap_eV": 1.77, "least_direct_gap_at": "Γ", "band_gap_with_spin_orbit_eV": 1.66}, "ground_state": {"method": "r²SCAN+rVV10", "program": "dft", "energy_above_hull_meV_per_atom": 0, "band_gap_eV": 1.24, "band_gap_with_spin_orbit_eV": 1.14, "magnetic_order": "antiferromagnetic"}, "notes_on_the_results": {"notes": ["The gap with spin–orbit coupling is HSE06's, less the 0.10 eV that the coupling takes from the gap in r²SCAN+rVV10 on this structure."]}, "run_times": {"this_property": ["HSE06 single point with band energies (6 atoms, 75 k-points, bands at 6 k-points, spin-polarised): 30 s on 16 vCPUs (AMD EPYC)."]}}